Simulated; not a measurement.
{"formula": "Ag2Ga2SeS3", "space_group": "C2", "property": "point defect", "of": {"defect": "Si on Ga's site"}, "method": {"name": "DD-RSH-CAM supercell at one k-point, with the atoms held where r²SCAN left them after a search in PBEsol, and corrected for its size", "program": "VASP 6.6.1, with our DFT code for the band gap and the permittivities, and pydefect 0.10.1 for the correction", "known_error": "Seventeen donors' levels were 0.19 eV from measured ones on average, but the six deeper than 0.1 eV were 0.4 off and the worst 1.7."}, "notes": ["Charges from +1 to −1 were calculated, in a supercell of 48 atoms whose images lie 10.6 Å apart. There, at one mean-value k-point, away from Γ, VASP relaxed ten defect structures with PBEsol, and then, with r²SCAN, the best at each charge that the defect held. A relaxation stops, often at its first step in the second functional, once it is predicted to gain under 4 meV more in the first or 8 meV in the second, and that gain is counted. One that runs out of steps may have up to 50 meV left. The size correction (after Kumagai and Oba) uses a static permittivity of 9.4 to 9.6 by axis.", "VASP then ran DD-RSH-CAM on four of the defect's structures and on the perfect cell, with the atoms held. Those are the states that were stable in r²SCAN or might become so, and the hybrid hasn't tested any other charge. The valence-band top is the perfect cell's highest level, moved by r²SCAN's step from its k-point to the true top, and the gap of 2.5 eV is DD-RSH-CAM's by our DFT code. DD-RSH-CAM's share of exact exchange falls from 100% at short range to 15% at long range, which is the inverse of the crystal's electronic permittivity, and is half way between at 0.4 Å.", "Only the nearest neighbours are listed, so longer bonds may be left out.", "A shallow level's depth isn't the hybrid's own, since the model takes its mass and permittivity from the study in r²SCAN.", "The remaining notes are on the crystal's structure and ground state.", "r²SCAN puts Cu's and Ag's filled d levels too high, so such a compound's gap is typically 0.6 to 1.1 eV too narrow, and can close."], "caution": "Some of these results are doubtful; see the notes after them.", "values": {"host_band_gap_eV": 2.54, "stable_charges": [1, 0], "transition_levels": [{"charges": "+1/0", "above_valence_band_eV": 2.52, "below_conduction_band_eV": 0.03, "kind": "shallow donor"}]}, "structure": {"cell": {"a": 11.988, "b": 5.763, "c": 5.877, "beta": 118.54}, "sites": [["Ag", "4c", 0.135, 0, 0.871], ["Ga", "4c", 0.126, 0.4825, 0.3803], ["Se", "2a", 0, 0.7101, 0], ["S", "2b", 0, 0.2732, 0.5], ["S", "4c", 0.249, 0.2322, 0.2919]], "relaxed_in": "r²SCAN", "starting_structure": "a calculated one from the Materials Project"}, "ground_state": {"method": "r²SCAN", "program": "our DFT code", "energy_above_hull_meV_per_atom": 3, "magnetic_order": "none"}, "notes_on_the_results": {"notes": ["As the Fermi level rises through the gap, the defect's charge goes from +1 to 0. (+1/0) is shallow: no deeper state of its electron was found, and a hydrogen-like model with a calculated band mass of 0.17 free-electron masses binds it by roughly 0.026 eV. No negative state was found to be stable in the gap (though the crossing (+1/−1) lies only 0.28 eV inside the conduction band).", "Counting from the valence-band top, the study from r²SCAN's energies, in HSE06's gap of 2.0 eV, has (+1/0) shallow, about 0.026 eV from the conduction-band bottom by a hydrogen-like model.", "At a charge of +1, it has 3 S at 2.15 Å and 1 Se at 2.30 Å, where Ga had 3 S at 2.29 Å and 1 Se at 2.40 Å.", "These further numbers aren't settled. Another state at a charge of 0 isn't counted, since some of the charge is in a band. If it is counted, then by DD-RSH-CAM's own states, at +1, 0 and −1, (+1/0) lies 0.54 eV inside the conduction band. The energy of so spread an electron depends on the cell. At its one k-point, the perfect crystal's lowest empty level lies 1.08 eV above the conduction-band bottom, and the electron gains up to 0.27 eV by exchange with itself."]}, "run_times": {"this_property": ["Our DFT code, r²SCAN DFPT permittivity and Born charges with their ground state (8 atoms, 128 k-points, 726-point k-mesh for the density and further k-points of its own for the field's response): 1.9 min on 16 vCPUs (AMD EPYC).", "Our DFT code, RPA@r²SCAN dielectric matrix at one q-point with its ground state (8 atoms, 4 k-points, 744 empty bands, 150 eV screening cutoff): 15 s on 16 vCPUs (AMD EPYC).", "Our DFT code, DD-RSH-CAM single point (8 atoms, 100 k-points): 98 s on 16 vCPUs (AMD EPYC).", "Our DFT code, DD-RSH-CAM's screened stand-in single point with band energies (8 atoms, 100 k-points, bands at 3 k-points): 1.9 min on 16 vCPUs (AMD EPYC).", "Our DFT code, r²SCAN single point (8 atoms, 60 k-points): 12 s on 4 vCPUs (AMD EPYC).", "Our DFT code, HSE06 single point with band energies (8 atoms, 100 k-points, bands at 3 k-points): 99 s on 16 vCPUs (AMD EPYC).", "Our DFT code, r²SCAN single point with band energies (8 atoms, 5×5×5 k-mesh, bands at 4 k-points): 16 s on 4 vCPUs (AMD EPYC).", "Our DFT code, r²SCAN DFPT Γ-point phonons, permittivity and Born charges with their ground state (8 atoms, 128 k-points, 726-point k-mesh for the density and further k-points of its own for the field's response): 2.3 min on 16 vCPUs (AMD EPYC).", "pydefect, finite-size charge corrections, 19 runs: 3 to 4 s each on 4 vCPUs (AMD EPYC), summing to 61 s.", "Its runs, timed or not, include those on the perfect crystal, and the semilocal search for the defect's structures."]}}